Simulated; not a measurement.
{"formula": "CsI5", "space_group": "Cmcm", "property": "electric field gradients and quadrupole couplings", "method": {"name": "r²SCAN+rVV10", "program": "dft", "known_error": "In our tests on 74 crystals, 83 quadrupole couplings of various elements lay typically 10% from the measured ones, and within 25% four times in five, though small ones can be far off."}, "notes": ["The gradients are for atoms at rest. Vzz is the tensor's principal value of largest size. A coupling is the size of eQVzz/h, for the isotope's tabulated quadrupole moment Q (Stone, IAEA, INDC(NDS)-0833, 2021). A site's number counts its element's sites in the structure's order.", "Spin–orbit coupling is left out, which can move the gradients at and beside I. In our tests it moved some heavy elements' by next to nothing, and Bi's in Bi₂Se₃ by over half.", "The remaining notes are on the crystal's structure and ground state.", "The gap of a halide in r²SCAN+rVV10 is typically 25 to 35% too narrow, by our tests.", "With spin–orbit coupling a gap in r²SCAN+rVV10 is usually too narrow, so it needn't be nearer the real one than the gap without."], "values": {"sites": {"Cs": {"Vzz_1e21_V_per_m2": -0.41, "asymmetry": 0.18, "isotope": "133Cs", "quadrupole_coupling_size_MHz": 0.034, "highest_NQR_line_MHz": 0.007}, "I1": {"Vzz_1e21_V_per_m2": -34.2, "asymmetry": 0.21, "Vzz_axis": "along a", "isotope": "127I", "quadrupole_coupling_size_MHz": 569, "highest_NQR_line_MHz": 169}, "I2": {"Vzz_1e21_V_per_m2": 107, "asymmetry": 0.21, "Vzz_axis": "towards a neighbouring I", "isotope": "127I", "quadrupole_coupling_size_MHz": 1772, "highest_NQR_line_MHz": 527}, "I3": {"Vzz_1e21_V_per_m2": 135, "asymmetry": 0.02, "Vzz_axis": "towards a neighbouring I", "isotope": "127I", "quadrupole_coupling_size_MHz": 2239, "highest_NQR_line_MHz": 671}}}, "structure": {"cell": {"a": 7.32, "b": 9.735, "c": 15.593}, "sites": [["Cs", "4c", 0, 0.0398, 0.25], ["I", "4c", 0, 0.6521, 0.25], ["I", "8f", 0, 0.1682, 0.0157], ["I", "8f", 0, 0.4034, 0.1199]], "relaxed_in": "r²SCAN+rVV10", "starting_structure": "a calculated one from the Alexandria database"}, "ground_state": {"method": "r²SCAN+rVV10", "program": "dft", "energy_above_hull_meV_per_atom": 35, "magnetic_order": "none"}, "notes_on_the_results": {"notes": ["By Löwdin's projections, I1's p orbital along the axis of Vzz holds 1.86 electrons, and the two across it 1.66 each on average; I2's p orbital along the axis of Vzz holds 1.24 electrons, and the two across it 1.93 each on average; I3's p orbital along the axis of Vzz holds 1.10 electrons, and the two across it 1.94 each on average. These counts move charge from anions to cations, so they compare only between sites with like neighbours, and to about 0.03 electron. In our tests such counts followed large changes of a gradient, but not always those of about 10%.", "The remaining notes are on the crystal's structure and ground state.", "The crystal's relaxation began in space group P2_1/m with 12 atoms in the primitive cell, and ended within 0.03 Å of the higher symmetry of space group Cmcm."]}, "run_times": {"this_property": ["r²SCAN+rVV10 single point with electric field gradients (12 atoms, 72 k-points): 7 s on 16 vCPUs (AMD EPYC).", "r²SCAN+rVV10 single point (12 atoms, 72 k-points): 10 s on 16 vCPUs (AMD EPYC).", "Together these used 4.5 vCPU-minutes."]}}